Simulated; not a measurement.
{"formula": "Fe2PdP", "space_group": "Cmcm", "property": "magnetic ground state among collinear orders", "method": {"name": "r²SCAN", "program": "dft", "known_error": "On metals of V to Ni other than oxides and halides in our tests, it told rightly whether a magnet has a net moment or is an antiferromagnet in 82 of 96, made strong magnets' net moments 14% too large on average, and gave moments to 13 of 22 that have no magnetic order. Its competing phases and elements may have used any of our builds. Put on one zero, their energies agreed within 0.13 meV per atom in nine of ten, but about one magnetic run in fifty ended in another state."}, "notes": ["The moments are spins alone, and a site's is that within a sphere whose radius is about 0.4 of its atom's shortest bond.", "r²SCAN puts the magnetic metals Cr, Fe and Co too low in energy beside many of their compounds, so one that has been made can seem unstable, most of all where that element is among its competing phases.", "Plain r²SCAN's moments in the antiferromagnetic metals that we tested were about right where the measured ones are large, but 1 to 2 μB too high where those are about 2 μB or less. Plain r²SCAN also gives moments, small or large, to many metals that have no magnetic order."], "caution": "Some of these results are doubtful; see the notes after them.", "structure": {"cell": {"a": 3.639, "b": 8.548, "c": 6.534}, "sites": [["Fe", "8f", 0, 0.1393, 0.06], ["Pd", "4c", 0, 0.4409, 0.25], ["P", "4c", 0, 0.7274, 0.25]], "relaxed_in": "r²SCAN", "starting_structure": "a guess, made by putting other elements into another crystal's structure, and relaxing or resizing it with learned potentials"}, "values": {"magnetic_order": "antiferromagnetic", "kind_of_order_is_decided_in_this_method": true, "net_moment_μB_per_formula_unit": 0.0, "site_moments_μB": {"Fe": [2.58, -2.58]}, "list_of_orders": [{"order": "the ground state's order (spins opposed in none of the Fe–Fe pairs at 2.48 Å, none at 2.51 Å and half at 2.74 Å)", "energy_meV_per_magnetic_atom": -56}, {"order": "parallel spins", "energy_meV_per_magnetic_atom": 0}, {"order": "spins opposed in none of the Fe–Fe pairs at 2.48 Å, none at 2.51 Å and all at 2.74 Å", "energy_meV_per_magnetic_atom": 10.9}, {"order": "spins opposed in all of the Fe–Fe pairs at 2.48 Å, none at 2.51 Å and none at 2.74 Å", "energy_meV_per_magnetic_atom": 63}]}, "ground_state": {"method": "r²SCAN", "program": "dft", "energy_above_hull_meV_per_atom": 91}, "notes_on_the_results": {"notes": ["By their coarse meshes of k-points, the list's energies can be several meV off.", "Spins are parallel out to 2.51 Å, and opposed in half of the Fe–Fe pairs at 2.74 Å and in all at 3.64 Å. The spins form (110) layers 0.9 to 2.4 Å apart, two up and two down.", "This is the lowest state found from 23 collinear starts. The list's distances and energies, per Fe, are from rougher runs with fewer k-points, on one structure close to the final one. With the two compared states relaxed and with the full k-points, this state lies 33 meV per Fe below parallel spins. The list leaves out further states, from +92 up.", "In its magnetic order, a distortion strains the crystal by up to 0.8% and shifts atoms by up to 0.05 Å, which is averaged out in the structure that is given."]}}